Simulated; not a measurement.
{"formula": "K2CdZr3S8", "space_group": "R3m", "property": "spin–orbit splittings at the band edges", "method": {"name": "r²SCAN with spin–orbit coupling", "program": "dft", "known_error": "In our tests on 11 semiconductors with no atom heavier than tellurium, r²SCAN's split-off energies were typically 5% under the measured ones (in Carrier and Wei, arXiv:cond-mat/0403409), while its gaps are usually too narrow, and its spin splittings have had only one test against measurement (Sakano et al., arXiv:1205.3005)."}, "notes": ["The bands, and so the gap, were made self-consistent with spin–orbit coupling, with no atom moved.", "Coordinates of k are in the reciprocal axes of the conventional cell.", "The remaining notes are on the crystal's structure and ground state.", "The gap in r²SCAN+rVV10 is typically 20 to 30% too narrow, by our tests."], "values": {"r²SCAN_gap_without_the_coupling_eV": 1.45, "r²SCAN_gap_with_the_coupling_eV": 1.45, "valence_top_at": "zone-boundary point k = (0.5, 0, 0.5)", "conduction_bottom_at": "Γ", "valence_spin_splitting_meV": 0, "valence_spin_splitting_coefficient_α_eV_Å": "under 0.05", "conduction_spin_splitting_meV": 0, "conduction_spin_splitting_coefficient_α_eV_Å": "under 0.05"}, "structure": {"cell": {"a": 7.51, "c": 23.481}, "sites": [["K", "3a", 0, 0, 0], ["K", "3a", 0, 0, 0.3489], ["Cd", "3a", 0, 0, 0.5067], ["Zr", "9b", 0.1644, 0.8356, 0.831], ["S", "3a", 0, 0, 0.2231], ["S", "3a", 0, 0, 0.7688], ["S", "9b", 0.161, 0.839, 0.1041], ["S", "9b", 0.1764, 0.8236, 0.5611]], "relaxed_in": "r²SCAN+rVV10", "starting_structure": "a calculated one from the Alexandria database"}, "ground_state": {"method": "r²SCAN+rVV10", "program": "dft", "energy_above_hull_meV_per_atom": 18, "magnetic_order": "none"}, "notes_on_the_results": {"notes": ["Without the coupling, the conduction edge at Γ has three levels within 273 meV. With it, the second pair of levels there lies 6.7 meV higher than the first, and the third 277 meV higher. The closest fit to one threefold level has a split-off energy of 10 meV. That doesn't count as a value, since unrelated levels can fit so small an energy by chance.", "Without the coupling, the valence edge isn't a threefold level that lies clear of the other bands, so it gets no split-off energy.", "Spins at the valence edge: the band's two branches lie within 1 meV of each other. Near the zone-boundary point k = (0.5, 0, 0.5) they have no splitting that is linear in k, or one with a coefficient under 0.05 eV Å. The fit gives about 0.013, which is too small to be resolved here.", "Spins at the conduction edge: the band's two branches lie within 1 meV of each other. Near Γ they have no splitting that is linear in k, or one with a coefficient under 0.05 eV Å."]}, "run_times": {"this_property": ["r²SCAN single point, 2 runs (14 atoms): 8 s (25 k-points) and 18 s (100 k-points) on 4 vCPUs (Intel Xeon).", "r²SCAN single point with band energies, 2 runs (14 atoms, 25 k-points): 14 s (bands at 19 k-points) and 18 s (bands at 40 k-points) on 4 vCPUs (Intel Xeon).", "r²SCAN+SOC single point with band energies (14 atoms, 25 k-points, with a search for the band edges over many further k-points): 38 s on 16 vCPUs (Intel Xeon).", "Together these used 14 vCPU-minutes."]}}